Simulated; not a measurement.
{"formula": "Na3CrTi2S6", "space_group": "C2/m", "property": "band gap", "method": {"name": "HSE06, without phonons or spin–orbit coupling", "program": "dft", "known_error": "In our tests on 44 magnetic insulators of 3d metals, HSE06 missed the measured gap, mostly an edge of absorption, by 0.7 eV on average, and was usually too wide."}, "notes": ["The least direct gap is taken within one spin.", "HSE06's band edges were sought on its k-mesh, at points where the ground state's bands lie at or near their edges, and where its own levels pointed to a narrower gap. So a place that symmetry doesn't fix is usually taken from those bands, and is only rough.", "HSE06 can open a false gap in a magnetic chalcogenide, pnictide or intermetallic compound of V, Cr, Fe, Co or Ni that is really a metal, or make a real gap far too wide: in one of our tests three times the measured one.", "Coordinates of k are in the reciprocal axes of the conventional cell.", "The remaining notes are on the crystal's structure and ground state.", "Without a U, r²SCAN can turn an insulating sulfide or selenide with moments into a metal, as r²SCAN did GaV₄S₈ in our tests, though most such metals had no gap in HSE06 either.", "r²SCAN can give a metal moments that are too large, or that the real one lacks, and can choose the wrong order."], "caution": "The crystal's structure or ground state is in some doubt; see the notes after the results.", "values": {"band_gap_eV": 1.22, "gap_type": "indirect", "valence_top_at": "Γ", "conduction_bottom_at": "near k = (0.67, 0, −0.33)", "least_direct_gap_eV": 1.54, "least_direct_gap_at": "near k = (0.6, 0, −0.6)"}, "structure": {"cell": {"a": 6.178, "b": 10.704, "c": 6.888, "beta": 107.28}, "sites": [["Na", "2a", 0, 0, 0], ["Na", "4g", 0, 0.3296, 0], ["Cr", "2d", 0, 0.5, 0.5], ["Ti", "4h", 0, 0.1595, 0.5], ["S", "4i", 0.2478, 0, 0.7135], ["S", "8j", 0.2319, 0.337, 0.7072]], "relaxed_in": "r²SCAN", "starting_structure": "a calculated one from the Alexandria database"}, "ground_state": {"method": "r²SCAN", "program": "dft", "energy_above_hull_meV_per_atom": 15, "band_gap_eV": 0.0, "magnetic_order": "ferrimagnetic", "kind_of_order_is_decided_in_this_method": false}, "notes_on_the_results": {"notes": ["Both edges belong to the minority spin.", "The structure was relaxed as a metal's, since r²SCAN leaves it no gap.", "The remaining notes are on the crystal's structure and ground state.", "The magnetic order is undecided, since the lowest states are too close to rank with confidence."]}, "run_times": {"this_property": ["HSE06 single point with band energies (12 atoms, 80 k-points, bands at 9 k-points, spin-polarised): 1.7 min on 16 vCPUs (AMD EPYC)."]}}